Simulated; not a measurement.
{"material": "Mo₂C on H-terminated diamond(110)", "family": "contacts to diamond", "design": {"semiconductor": "diamond", "face": "(110)", "contact": "Mo2C", "termination": "H"}, "name": "Mo₂C on H-terminated diamond(110)", "semiconductor": "diamond", "semiconductor_face": "(110)", "contact": "Mo2C", "contact_structure": "ζ-Fe₂N type", "contact_space_group": "Pbcn", "spin": "none, so any magnetic order is left out", "terminating_element": "H", "segregated_element": null, "method": "Periodic cells of alternating semiconductor and contact, each with two interfaces and its own orientation of the contact, which takes the strain. The learned potential PET-MAD chose each cell's endings and arrangement. Our DFT code then relaxed all but the semiconductor's middle in r²SCAN (PAW, 480 eV). A barrier joins r²SCAN's Fermi level to the bulk's HSE06 band edges through the electrostatic potential in that middle, with spin–orbit coupling in the valence edge. It and the interface energy are means of the cell's two interfaces. The interface energy is against the bulk semiconductor and the strained contact, whose strain energy is the learned potential's, at the chemical potentials given, which are in the middle of any range that is left free, and against the pure element for any added atoms. That with no reservoir has each cell at the potentials that favour it least, of those that the two crystals allow. A relaxation has settled once its forces are under 0.12 eV/Å and the next step promises under 0.03 eV, or once they are under 0.35 eV/Å and two steps have gained under 0.03 eV.", "check_against_measurements": {"summary": "This method failed its comparison with measurements on such contacts. Against published hole barriers of 38 contacts on bare or terminated diamond, it was 0.62 eV off (root mean square), and 0.31 eV too high on average. The difference between two contacts or terminations was 0.66 eV off, which ties with the 0.67 eV of predicting none. Compounds and interface energies are unchecked. That comparison came before terminated faces were made to keep their order, and a rerun of most of those cases was no better. The calculated gap is 5.30 eV, against a measured 5.47 (as quoted by Baumann and Nemanich, Journal of Applied Physics 83, 2072, 1998). So these values are this method's, and aren't known to be a real contact's.", "properties": {}}, "notes": ["with one cell, the barrier is that of the arrangement found, and another search could give a different one", "every interface is clean and at 0 K; the search lets the outer 3 to 4 Å of each crystal mix, which for a reactive metal can take up most or all of the contact, as that may be only 11 Å thick", "the search is short and can miss the lowest arrangement, and the barriers have no image lowering or band bending", "the k-mesh is shifted to leave out the zone's centre, so states at a band's very edge aren't sampled; a negative barrier means that the Fermi level lies in the band, and its size is rough", "VASP supplied the band edges' small steps from the k-mesh to the true extrema, and the spin–orbit shift", "each face has one terminating atom for each of its outer atoms, and the search favoured arrangements that keep that layer on it under the contact"], "caution": "Some of these results are doubtful; see the notes after them.", "electron_barrier_eV": 4.87, "hole_barrier_eV": 0.42, "hse06_band_gap_eV": 5.3, "interface_energy_J_per_m2": 2.31, "interface_energy_with_no_reservoir_J_per_m2": 2.31, "values_are": "means over the cells", "cells_without_a_result": 0, "barrier_standard_error_eV": 0.14, "barrier_standard_error_is": "from the 0.14 eV by which such a contact's cells usually scatter", "chemical_potentials_against_the_elements_eV": {"C": 0.0, "Mo": -0.26}, "cells": [{"contact_face": "(010)", "contact_strains_percent": [6.6, 2.5], "area_angstrom2": 53.8, "formula": "C192H24Mo48", "electron_barrier_eV": 4.87, "hole_barrier_eV": 0.42, "interface_energy_J_per_m2": 2.31, "k_mesh": [6, 4, 1], "largest_force_eV_per_angstrom": 0.283, "relaxation_settled": true, "thickest_mixed_layer_angstrom": 0.0, "contact_atoms": 72, "contact_atoms_over_3.6_angstrom_from_the_semiconductors": 70, "structure_from_the_learned_potential": {"lattice_angstrom": [[5.035, 0.0, 0.0], [0.0, 10.682, 0.0], [2.319, 2.932, 39.243]], "species": ["C", "C", "Mo", "Mo", "Mo", "Mo", "Mo", "Mo", "Mo", "Mo", "C", "C", "Mo", "Mo", "Mo", "Mo", "C", "C", "H", "H", "H", "H", "H", "H", "H", "H", "H", "H", "H", "H", "C", "C", "C", "C", "C", "C", "C", "C", "C", "C", "C", "C", "C", "C", "C", "C", "C", "C", "C", "C", "C", "C", "C", "C", "C", "C", "C", "C", "C", "C", "C", "C", "C", "C", "C", "C", "C", "C", "C", "C", "C", "C", "C", "C", "C", "C", "C", "C", "C", "C", "C", "C", "C", "C", "C", "C", "C", "C", "C", "C", "C", "C", "C", "C", "C", "C", "C", "C", "C", "C", "C", "C", "C", "C", "C", "C", "C", "C", "C", "C", "C", "C", "C", "C", "C", "C", "C", "C", "C", "C", "C", "C", "C", "C", "C", "C", "C", "C", "C", "C", "C", "C", "C", "C", "C", "C", "C", "C", "C", "C", "C", "C", "C", "C", "C", "C", "C", "C", "C", "C", "C", "C", "C", "C", "C", "C", "C", "C", "C", "C", "C", "C", "C", "C", "C", "C", "C", "C", "C", "C", "C", "C", "C", "C", "C", "C", "C", "C", "C", "C", "C", "C", "C", "C", "C", "C", "C", "C", "C", "C", "C", "C", "C", "C", "C", "C", "C", "C", "H", "H", "H", "H", "H", "H", "H", "H", "H", "H", "H", "H", "C", "C", "Mo", "Mo", "Mo", "Mo", "C", "C", "Mo", "Mo", "Mo", "Mo", "Mo", "Mo", "Mo", "Mo", "C", "C", "C", "C", "Mo", "Mo", "Mo", "Mo", "Mo", "Mo", "Mo", "Mo", "C", "C", "C", "C", "Mo", "Mo", "Mo", "Mo", "Mo", "Mo", "Mo", "Mo", "C", "C", "C", "C", "Mo", "Mo", "Mo", "Mo", "Mo", "Mo", "Mo", "Mo", "C", "C"], "cartesian_positions_angstrom": [[4.075, 6.943, -14.552], [4.077, 1.601, -14.551], [0.286, 3.354, -14.51], [0.286, 8.695, -14.508], [2.83, 10.532, -14.51], [2.828, 5.19, -14.506], [0.291, 0.662, -13.13], [2.829, 7.885, -13.124], [0.284, 6.007, -13.125], [2.835, 2.544, -13.122], [4.074, 9.616, -12.98], [4.078, 4.272, -12.977], [2.514, 5.191, -11.841], [0.613, 3.363, -11.847], [0.604, 8.708, -11.844], [2.512, 10.526, -11.834], [1.559, 1.602, -11.657], [1.554, 6.945, -11.657], [2.505, 10.102, -9.07], [0.008, 6.55, -9.071], [0.001, 2.982, -9.069], [3.772, 1.473, -9.063], [3.767, 5.034, -9.059], [3.768, 8.589, -9.066], [2.503, 2.974, -9.06], [0.004, 10.118, -9.072], [1.256, 5.031, -9.06], [1.255, 1.464, -9.065], [1.256, 8.592, -9.066], [2.506, 6.546, -9.062], [-0.005, 7.14, -8.15], [3.773, 0.873, -8.146], [3.764, 4.429, -8.142], [3.773, 7.994, -8.146], [2.506, 3.575, -8.146], [2.513, 0.021, -8.143], [1.256, 0.876, -8.147], [-0.008, 3.582, -8.144], [2.516, 7.139, -8.143], [-0.002, 0.023, -8.146], [1.251, 4.432, -8.141], [1.256, 7.992, -8.144], [3.775, 8.906, -6.92], [3.772, 5.349, -6.918], [-0.002, 9.788, -6.92], [2.517, 9.786, -6.922], [-0.006, 2.665, -6.92], [-0.002, 6.227, -6.921], [1.256, 5.346, -6.919], [1.255, 1.783, -6.917], [2.512, 2.666, -6.918], [3.77, 1.785, -6.918], [2.513, 6.229, -6.915], [1.257, 8.906, -6.917], [-0.003, -0.002, -5.661], [3.772, 8.013, -5.659], [3.772, 4.45, -5.661], [2.514, 3.56, -5.66], [2.512, 7.122, -5.658], [-0.002, 7.122, -5.664], [1.255, 8.014, -5.659], [2.514, -0.0, -5.662], [1.254, 0.889, -5.66], [-0.004, 3.561, -5.661], [1.256, 4.452, -5.66], [3.775, 0.89, -5.661], [2.515, 6.23, -4.404], [-0.002, 9.79, -4.405], [2.517, 2.67, -4.403], [3.774, 5.341, -4.403], [2.516, 9.791, -4.403], [5.034, 2.67, -4.404], [1.258, 8.903, -4.404], [3.775, 8.902, -4.4], [-0.003, 6.231, -4.405], [3.776, 1.781, -4.404], [1.256, 5.341, -4.402], [1.258, 1.78, -4.403], [0.0, 7.121, -3.147], [3.777, 4.451, -3.147], [0.0, 0.0, -3.147], [3.777, 8.011, -3.147], [0.0, 3.561, -3.147], [3.777, 0.89, -3.147], [2.518, 7.121, -3.147], [1.259, 4.451, -3.147], [2.518, 0.0, -3.147], [1.259, 8.011, -3.147], [2.518, 3.561, -3.147], [1.259, 0.89, -3.147], [1.259, 8.902, -1.888], [0.0, 6.231, -1.888], [1.259, 1.78, -1.888], [0.0, 9.792, -1.888], [1.259, 5.341, -1.888], [0.0, 2.67, -1.888], [3.777, 8.902, -1.888], [2.518, 6.231, -1.888], [3.777, 1.78, -1.888], [2.518, 9.792, -1.888], [3.777, 5.341, -1.888], [2.518, 2.67, -1.888], [2.518, 0.0, -0.629], [1.259, 8.011, -0.629], [2.518, 3.561, -0.629], [1.259, 0.89, -0.629], [2.518, 7.121, -0.629], [1.259, 4.451, -0.629], [0.0, 0.0, -0.629], [3.777, 8.011, -0.629], [0.0, 3.561, -0.629], [3.777, 0.89, -0.629], [0.0, 7.121, -0.629], [3.777, 4.451, -0.629], [3.777, 1.78, 0.629], [2.518, 9.792, 0.629], [3.777, 5.341, 0.629], [2.518, 2.67, 0.629], [3.777, 8.902, 0.629], [2.518, 6.231, 0.629], [1.259, 1.78, 0.629], [0.0, 9.792, 0.629], [1.259, 5.341, 0.629], [0.0, 2.67, 0.629], [1.259, 8.902, 0.629], [0.0, 6.231, 0.629], [0.0, 3.561, 1.888], [3.777, 0.89, 1.888], [0.0, 7.121, 1.888], [3.777, 4.451, 1.888], [0.0, 0.0, 1.888], [3.777, 8.011, 1.888], [2.518, 3.561, 1.888], [1.259, 0.89, 1.888], [2.518, 7.121, 1.888], [1.259, 4.451, 1.888], [2.518, 0.0, 1.888], [1.259, 8.011, 1.888], [1.259, 5.341, 3.147], [0.0, 2.67, 3.147], [1.259, 8.902, 3.147], [0.0, 6.231, 3.147], [1.259, 1.78, 3.147], [0.0, 9.792, 3.147], [3.777, 5.341, 3.147], [2.518, 2.67, 3.147], [3.777, 8.902, 3.147], [2.518, 6.231, 3.147], [3.777, 1.78, 3.147], [2.518, 9.792, 3.147], [2.521, 0.001, 4.401], [3.773, 4.447, 4.402], [1.254, 8.01, 4.4], [3.781, 0.89, 4.403], [0.003, -0.001, 4.404], [5.03, 7.122, 4.403], [3.774, 8.017, 4.405], [2.512, 3.56, 4.403], [-0.003, 3.559, 4.406], [1.261, 0.89, 4.404], [1.253, 4.452, 4.406], [2.516, 7.125, 4.402], [3.77, 5.342, 5.658], [3.773, 8.902, 5.664], [-0.006, 6.236, 5.664], [2.515, 9.794, 5.659], [1.26, 8.897, 5.66], [3.778, 1.776, 5.664], [1.252, 5.343, 5.663], [0.001, 9.788, 5.659], [2.512, 6.235, 5.659], [-0.002, 2.672, 5.664], [2.518, 2.67, 5.664], [1.257, 1.779, 5.663], [3.778, 4.451, 6.92], [0.0, 7.13, 6.921], [2.518, 7.124, 6.922], [3.776, 8.009, 6.919], [3.768, 0.884, 6.923], [2.51, 0.001, 6.921], [1.26, 4.447, 6.923], [-0.008, 0.002, 6.919], [2.521, 3.565, 6.922], [1.26, 8.008, 6.919], [1.252, 0.882, 6.919], [-0.001, 3.565, 6.923], [3.78, 5.363, 8.146], [0.002, 6.216, 8.143], [3.774, 8.918, 8.145], [1.258, 5.359, 8.151], [2.518, 6.211, 8.15], [2.515, 9.769, 8.145], [-0.006, 9.773, 8.146], [3.773, 1.797, 8.149], [2.514, 2.648, 8.146], [1.255, 8.92, 8.147], [5.029, 2.653, 8.15], [1.252, 1.795, 8.149], [-0.008, 6.814, 9.059], [3.781, 4.767, 9.069], [2.526, 6.806, 9.068], [1.253, 4.758, 9.068], [3.766, 8.324, 9.066], [3.776, 1.204, 9.065], [2.517, 10.364, 9.066], [1.265, 8.323, 9.066], [5.027, 3.25, 9.066], [2.528, 3.244, 9.073], [5.018, 10.368, 9.075], [1.256, 1.197, 9.066], [3.88, 7.194, 11.738], [3.879, 1.85, 11.741], [2.936, 3.614, 11.917], [4.825, 0.094, 11.921], [4.82, 5.432, 11.928], [2.938, 8.954, 11.932], [1.365, 4.524, 13.054], [1.362, 9.866, 13.057], [0.121, 2.792, 13.202], [2.607, 6.253, 13.208], [0.123, 8.135, 13.208], [2.61, 0.912, 13.209], [2.611, 3.605, 14.585], [0.116, 0.102, 14.588], [0.119, 5.442, 14.59], [2.609, 8.948, 14.592], [1.363, 1.854, 14.631], [1.364, 7.194, 14.634], [3.88, 9.87, 16.054], [3.879, 4.527, 16.052], [2.645, 6.272, 16.032], [2.643, 0.932, 16.032], [0.081, 8.123, 16.029], [0.082, 2.782, 16.027], [2.645, 8.942, 17.514], [2.645, 3.602, 17.512], [0.076, 0.117, 17.515], [0.076, 5.457, 17.516], [3.88, 7.2, 17.497], [3.879, 1.86, 17.496], [1.361, 9.871, 18.932], [1.361, 4.53, 18.932], [0.105, 8.128, 18.955], [0.105, 2.787, 18.954], [2.621, 6.272, 18.956], [2.621, 0.931, 18.956], [2.621, 8.942, 20.366], [2.621, 3.601, 20.366], [0.106, 0.118, 20.368], [0.106, 5.458, 20.367], [1.36, 7.202, 20.39], [1.36, 1.861, 20.39], [3.878, 9.873, 21.826], [3.879, 4.533, 21.825], [2.647, 6.275, 21.806], [2.646, 0.934, 21.806], [0.077, 8.13, 21.809], [0.077, 2.79, 21.808], [2.64, 8.949, 23.291], [2.641, 3.609, 23.289], [0.075, 0.117, 23.296], [0.075, 5.457, 23.298], [3.877, 7.205, 23.27], [3.877, 1.864, 23.269]]}, "structure_relaxed_in_r2scan": {"lattice_angstrom": [[5.035, 0.0, 0.0], [0.0, 10.682, 0.0], [2.32, 2.943, 39.294]], "species": ["C", "C", "Mo", "Mo", "Mo", "Mo", "Mo", "Mo", "Mo", "Mo", "C", "C", "Mo", "Mo", "Mo", "Mo", "C", "C", "H", "H", "H", "H", "H", "H", "H", "H", "H", "H", "H", "H", "C", "C", "C", "C", "C", "C", "C", "C", "C", "C", "C", "C", "C", "C", "C", "C", "C", "C", "C", "C", "C", "C", "C", "C", "C", "C", "C", "C", "C", "C", "C", "C", "C", "C", "C", "C", "C", "C", "C", "C", "C", "C", "C", "C", "C", "C", "C", "C", "C", "C", "C", "C", "C", "C", "C", "C", "C", "C", "C", "C", "C", "C", "C", "C", "C", "C", "C", "C", "C", "C", "C", "C", "C", "C", "C", "C", "C", "C", "C", "C", "C", "C", "C", "C", "C", "C", "C", "C", "C", "C", "C", "C", "C", "C", "C", "C", "C", "C", "C", "C", "C", "C", "C", "C", "C", "C", "C", "C", "C", "C", "C", "C", "C", "C", "C", "C", "C", "C", "C", "C", "C", "C", "C", "C", "C", "C", "C", "C", "C", "C", "C", "C", "C", "C", "C", "C", "C", "C", "C", "C", "C", "C", "C", "C", "C", "C", "C", "C", "C", "C", "C", "C", "C", "C", "C", "C", "C", "C", "C", "C", "C", "C", "C", "C", "C", "C", "C", "C", "H", "H", "H", "H", "H", "H", "H", "H", "H", "H", "H", "H", "C", "C", "Mo", "Mo", "Mo", "Mo", "C", "C", "Mo", "Mo", "Mo", "Mo", "Mo", "Mo", "Mo", "Mo", "C", "C", "C", "C", "Mo", "Mo", "Mo", "Mo", "Mo", "Mo", "Mo", "Mo", "C", "C", "C", "C", "Mo", "Mo", "Mo", "Mo", "Mo", "Mo", "Mo", "Mo", "C", "C", "C", "C", "Mo", "Mo", "Mo", "Mo", "Mo", "Mo", "Mo", "Mo", "C", "C"], "cartesian_positions_angstrom": [[4.08, 6.929, -14.584], [4.081, 1.585, -14.582], [0.238, 3.353, -14.532], [0.247, 8.693, -14.529], [2.884, 10.503, -14.53], [2.884, 5.162, -14.53], [0.266, 0.655, -13.094], [2.866, 7.858, -13.093], [0.239, 6.003, -13.083], [2.882, 2.514, -13.083], [4.084, 9.597, -12.942], [4.08, 4.258, -12.939], [2.476, 5.194, -11.871], [0.658, 3.322, -11.876], [0.645, 8.688, -11.836], [2.478, 10.509, -11.843], [1.569, 1.577, -11.606], [1.557, 6.936, -11.622], [2.511, 10.113, -9.082], [0.004, 6.548, -9.073], [0.008, 2.988, -9.081], [3.776, 1.468, -9.074], [3.775, 5.023, -9.078], [3.772, 8.58, -9.079], [2.511, 2.985, -9.072], [0.011, 10.118, -9.081], [1.261, 5.021, -9.074], [1.26, 1.463, -9.069], [1.266, 8.584, -9.083], [2.51, 6.556, -9.075], [0.001, 7.14, -8.155], [3.78, 0.873, -8.157], [3.776, 4.431, -8.154], [3.777, 7.991, -8.155], [2.518, 3.576, -8.154], [2.519, 0.026, -8.153], [1.26, 0.875, -8.152], [0.003, 3.583, -8.157], [2.517, 7.142, -8.154], [0.003, 0.022, -8.155], [1.263, 4.432, -8.15], [1.259, 7.993, -8.155], [3.777, 8.907, -6.928], [3.775, 5.345, -6.924], [0.0, 9.789, -6.928], [2.519, 9.789, -6.928], [0.003, 2.668, -6.927], [-0.0, 6.226, -6.927], [1.258, 5.342, -6.921], [1.263, 1.785, -6.921], [2.522, 2.668, -6.923], [3.78, 1.785, -6.924], [2.516, 6.227, -6.928], [1.26, 8.907, -6.928], [0.002, 0.002, -5.665], [3.778, 8.012, -5.666], [3.776, 4.451, -5.662], [2.518, 3.56, -5.663], [2.519, 7.122, -5.668], [0.001, 7.122, -5.668], [1.26, 8.012, -5.666], [2.519, 0.002, -5.664], [1.26, 0.892, -5.662], [-0.001, 3.561, -5.664], [1.259, 4.449, -5.661], [3.778, 0.891, -5.664], [2.519, 6.233, -4.408], [0.001, 9.792, -4.408], [2.517, 2.67, -4.406], [3.778, 5.344, -4.406], [2.519, 9.791, -4.406], [5.035, 2.671, -4.407], [1.26, 8.901, -4.407], [3.778, 8.901, -4.407], [0.002, 6.233, -4.408], [3.776, 1.781, -4.405], [1.26, 5.343, -4.406], [1.258, 1.781, -4.405], [0.0, 7.121, -3.147], [3.777, 4.451, -3.147], [0.0, 0.0, -3.147], [3.777, 8.011, -3.147], [0.0, 3.561, -3.147], [3.777, 0.89, -3.147], [2.518, 7.121, -3.147], [1.259, 4.451, -3.147], [2.518, 0.0, -3.147], [1.259, 8.011, -3.147], [2.518, 3.561, -3.147], [1.259, 0.89, -3.147], [1.259, 8.902, -1.888], [0.0, 6.231, -1.888], [1.259, 1.78, -1.888], [0.0, 9.792, -1.888], [1.259, 5.341, -1.888], [0.0, 2.67, -1.888], [3.777, 8.902, -1.888], [2.518, 6.231, -1.888], [3.777, 1.78, -1.888], [2.518, 9.792, -1.888], [3.777, 5.341, -1.888], [2.518, 2.67, -1.888], [2.518, 0.0, -0.629], [1.259, 8.011, -0.629], [2.518, 3.561, -0.629], [1.259, 0.89, -0.629], [2.518, 7.121, -0.629], [1.259, 4.451, -0.629], [0.0, 0.0, -0.629], [3.777, 8.011, -0.629], [0.0, 3.561, -0.629], [3.777, 0.89, -0.629], [0.0, 7.121, -0.629], [3.777, 4.451, -0.629], [3.777, 1.78, 0.629], [2.518, 9.792, 0.629], [3.777, 5.341, 0.629], [2.518, 2.67, 0.629], [3.777, 8.902, 0.629], [2.518, 6.231, 0.629], [1.259, 1.78, 0.629], [0.0, 9.792, 0.629], [1.259, 5.341, 0.629], [0.0, 2.67, 0.629], [1.259, 8.902, 0.629], [0.0, 6.231, 0.629], [0.0, 3.561, 1.888], [3.777, 0.89, 1.888], [0.0, 7.121, 1.888], [3.777, 4.451, 1.888], [0.0, 0.0, 1.888], [3.777, 8.011, 1.888], [2.518, 3.561, 1.888], [1.259, 0.89, 1.888], [2.518, 7.121, 1.888], [1.259, 4.451, 1.888], [2.518, 0.0, 1.888], [1.259, 8.011, 1.888], [1.259, 5.341, 3.147], [0.0, 2.67, 3.147], [1.259, 8.902, 3.147], [0.0, 6.231, 3.147], [1.259, 1.78, 3.147], [0.0, 9.792, 3.147], [3.777, 5.341, 3.147], [2.518, 2.67, 3.147], [3.777, 8.902, 3.147], [2.518, 6.231, 3.147], [3.777, 1.78, 3.147], [2.518, 9.792, 3.147], [2.516, 0.001, 4.404], [3.778, 4.449, 4.405], [1.26, 8.013, 4.407], [3.775, 0.891, 4.405], [-0.001, 0.001, 4.407], [5.038, 7.123, 4.405], [3.779, 8.014, 4.409], [2.517, 3.561, 4.407], [0.001, 3.56, 4.41], [1.258, 0.892, 4.407], [1.258, 4.452, 4.408], [2.52, 7.123, 4.406], [3.779, 5.341, 5.662], [3.777, 8.904, 5.666], [0.002, 6.231, 5.661], [2.518, 9.794, 5.663], [1.261, 8.905, 5.665], [3.777, 1.782, 5.66], [1.263, 5.344, 5.664], [0.001, 9.792, 5.664], [2.523, 6.232, 5.663], [0.0, 2.672, 5.668], [2.517, 2.67, 5.667], [1.257, 1.78, 5.666], [3.776, 4.446, 6.923], [0.004, 7.125, 6.922], [2.517, 7.126, 6.923], [3.778, 8.006, 6.923], [3.78, 0.891, 6.922], [2.525, 0.004, 6.925], [1.261, 4.452, 6.93], [0.004, 0.008, 6.925], [2.517, 3.565, 6.928], [1.26, 8.011, 6.926], [1.267, 0.887, 6.927], [0.003, 3.567, 6.93], [3.776, 5.361, 8.148], [-0.002, 6.213, 8.152], [3.782, 8.925, 8.149], [1.259, 5.366, 8.159], [2.52, 6.215, 8.155], [2.526, 9.779, 8.159], [0.002, 9.779, 8.156], [3.78, 1.799, 8.15], [2.52, 2.647, 8.156], [1.264, 8.932, 8.153], [5.039, 2.648, 8.153], [1.26, 1.793, 8.163], [-0.007, 6.81, 9.069], [3.78, 4.776, 9.076], [2.522, 6.796, 9.079], [1.258, 4.775, 9.083], [3.783, 8.331, 9.069], [3.777, 1.212, 9.07], [2.53, 10.372, 9.081], [1.26, 8.338, 9.072], [5.03, 3.232, 9.076], [2.524, 3.24, 9.083], [5.032, 10.37, 9.084], [1.263, 1.203, 9.084], [3.881, 7.197, 11.645], [3.884, 1.86, 11.65], [2.965, 3.604, 11.883], [4.8, 0.116, 11.893], [4.793, 5.45, 11.9], [2.974, 8.945, 11.901], [1.368, 4.526, 12.979], [1.366, 9.872, 12.978], [0.157, 2.788, 13.126], [2.574, 6.268, 13.128], [0.159, 8.13, 13.123], [2.571, 0.932, 13.124], [2.567, 3.622, 14.564], [0.168, 0.094, 14.566], [0.168, 5.436, 14.567], [2.561, 8.965, 14.568], [1.365, 1.859, 14.619], [1.365, 7.2, 14.62], [3.882, 9.871, 16.013], [3.884, 4.529, 16.013], [2.673, 6.281, 15.994], [2.672, 0.94, 15.995], [0.057, 8.12, 15.993], [0.06, 2.779, 15.996], [2.651, 8.951, 17.496], [2.651, 3.61, 17.495], [0.079, 0.109, 17.496], [0.08, 5.449, 17.496], [3.883, 7.2, 17.488], [3.883, 1.86, 17.488], [1.365, 9.87, 18.932], [1.366, 4.53, 18.932], [0.132, 8.119, 18.931], [0.132, 2.779, 18.93], [2.599, 6.281, 18.931], [2.598, 0.94, 18.929], [2.598, 8.952, 20.402], [2.6, 3.611, 20.401], [0.131, 0.109, 20.401], [0.133, 5.449, 20.402], [1.365, 7.2, 20.4], [1.366, 1.86, 20.4], [3.883, 9.871, 21.843], [3.883, 4.53, 21.844], [2.652, 6.28, 21.836], [2.651, 0.941, 21.837], [0.078, 8.121, 21.835], [0.079, 2.778, 21.836], [2.672, 8.953, 23.337], [2.671, 3.609, 23.336], [0.062, 0.109, 23.334], [0.056, 5.449, 23.339], [3.882, 7.201, 23.318], [3.884, 1.859, 23.319]]}}], "notes_on_the_results": {"notes": ["at hole barriers under 0.59 eV the Fermi level is inside r²SCAN's own valence band, whose holes may hold the barrier up"]}, "run_times": ["structure search with the learned potential PET-MAD (264 atoms): 2,300 s on 16 vCPUs (AMD EPYC).", "r²SCAN relaxation in our DFT code (264 atoms): 1,082 s on 16 vCPUs (AMD EPYC).", "r²SCAN single point in our DFT code (264 atoms): 1,358 s on 16 vCPUs (AMD EPYC)."]}